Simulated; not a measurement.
{"formula": "C15H14F3N3O3", "space_group": "P-1", "property": "effective masses", "method": {"name": "r²SCAN+rVV10 without spin–orbit coupling or phonons, as the bare bands' conductivity masses, averaged over each edge's carriers at 300 K", "program": "The DFT code and BoltzTraP2 26.3.1"}, "notes": ["A carrier's mass is the harmonic mean over directions.", "The distance to the next band is the least at one k-point, among the states within 0.1 eV of the edge.", "A density-of-states mass gives the effective density of states at 300 K, and can lie under the conductivity mass where a band isn't parabolic.", "Values are capped at 50 mₑ. A heavier mass is only rough, and the interpolation's noise can make it far too light.", "Coordinates of k are in the reciprocal axes of the conventional cell.", "The remaining notes are on the crystal's structure and ground state.", "In a crystal of molecules, the gap in r²SCAN+rVV10 was typically 35 to 45% narrower than by G₀W₀ in our tests."], "structure": {"cell": {"a": 6.156, "b": 9.426, "c": 13.139, "alpha": 74.94, "beta": 83.81, "gamma": 83.05}, "sites": [["C", "2i", 0.0093, 0.3164, 0.2833], ["C", "2i", 0.0195, 0.9403, 0.6332], ["C", "2i", 0.0358, 0.1526, 0.0854], ["C", "2i", 0.0535, 0.5591, 0.7616], ["C", "2i", 0.1294, 0.3236, 0.6383], ["C", "2i", 0.1294, 1.0103, 0.1278], ["C", "2i", 0.131, 0.4085, 0.8116], ["C", "2i", 0.1909, 0.832, 0.9137], ["C", "2i", 0.207, 0.0731, 0.8349], ["C", "2i", 0.251, 0.3229, 0.7348], ["C", "2i", 0.2824, 0.436, 0.5691], ["C", "2i", 0.3239, 0.1492, 0.359], ["C", "2i", 0.319, 0.6859, 0.9592], ["C", "2i", 0.3437, 0.981, 0.3871], ["C", "2i", 0.435, 0.4009, 0.6609], ["H", "2i", -0.0094, 0.3498, 0.8513], ["H", "2i", 0.0464, 0.6434, 0.3565], ["H", "2i", 0.1339, 0.2445, 0.055], ["H", "2i", 0.1575, 0.2167, 0.6192], ["H", "2i", 0.2057, 0.5492, 0.5525], ["H", "2i", 0.242, 0.4071, 0.8716], ["H", "2i", 0.3064, 0.987, 0.1294], ["H", "2i", 0.3552, 0.4119, 0.4954], ["H", "2i", 0.3414, 0.1942, 0.4262], ["H", "2i", 0.4183, 0.9375, 0.3211], ["H", "2i", 0.4279, 0.93, 0.4578], ["H", "2i", 0.4383, 0.1949, 0.2931], ["H", "2i", 0.4245, 0.6777, 0.3496], ["H", "2i", 0.4912, 0.4933, 0.6832], ["O", "2i", 0.1189, 0.9426, 0.4087], ["O", "2i", 0.2137, 0.9458, 0.6365], ["O", "2i", 0.3389, 0.1797, 0.7955], ["N", "2i", 0.0099, 0.8969, 0.1683], ["N", "2i", 0.0968, 0.1815, 0.3298], ["N", "2i", 0.3151, 0.9423, 0.8753], ["F", "2i", 0.1902, 0.5751, 0.9905], ["F", "2i", 0.4191, 0.6925, 0.044], ["F", "2i", 0.4768, 0.6493, 0.8889]], "relaxed_in": "r²SCAN+rVV10", "starting_structure": "a measured one from the Crystallography Open Database"}, "values": {"electron_mass_mₑ": 9.3, "electron_masses_by_direction_mₑ": {"along a": 3.1, "at 8° from b": "over 50", "at 4° from the normal to the ab plane": "over 50"}, "electron_density_of_states_mass_mₑ": 8.4, "effective_density_of_conduction_states_at_300_K_per_cm3": 6.1e+20, "conduction_bottom_at": "zone-boundary point k = (0, 0.5, 0.5)", "distance_to_the_next_conduction_band_eV": 0.23, "hole_mass_mₑ": 31, "hole_masses_by_direction_mₑ": {"at 6° from [1−10]": 16, "at 7° from the normal to the ab plane": 47, "at 24° from a": "over 50"}, "hole_density_of_states_mass_mₑ": 14, "effective_density_of_valence_states_at_300_K_per_cm3": 1.3e+21, "valence_top_at": "zone-boundary point k = (0.5, 0.5, 0)", "distance_to_the_next_valence_band_eV": 0.0}, "ground_state": {"method": "r²SCAN+rVV10", "program": "dft", "energy_above_hull_meV_per_atom": 363, "magnetic_order": "none"}, "notes_on_the_results": {"notes": ["Electrons, whose edge lies at the zone-boundary point k = (0, 0.5, 0.5): 3.11 mₑ along a, 1300 at 8° from b and 8100 at 4° from the normal to the ab plane, with a harmonic mean of 9.30. Their density-of-states mass, with all bands and valleys, is 8.36 mₑ. At the edge's own wavevector, the next band lies 0.28 eV higher. Among the states within 0.1 eV of the edge, that vertical distance falls to about 0.23 eV.", "Holes, whose edge lies at the zone-boundary point k = (0.5, 0.5, 0): 16.1 mₑ at 6° from [1−10], 46.8 at 7° from the normal to the ab plane and 76 at 24° from a, with a harmonic mean of 31.0. Their density-of-states mass, with all bands and valleys, is 13.6 mₑ. At the edge's own wavevector, the next band lies 0.04 eV lower. Among the states within 0.1 eV of the edge, that vertical distance falls to zero.", "The remaining notes are on the crystal's structure and ground state.", "Its volume ends 5% smaller than in the measured structure from which it began. The calculation leaves out thermal and zero-point expansion."], "on_the_method": {"known_error": "We have no test on crystals of molecules or on bands as narrow as its electrons' and holes', whose masses depend strongly on the functional, and whose real carriers often hop as small polarons."}}, "run_times": {"this_property": ["r²SCAN+rVV10 single point with band energies, 5 runs (76 atoms, 18 k-points): from 14 s (bands at 1 k-point) to 1.7 min (bands at 158 k-points) on 16 vCPUs, summing to 4.7 min.", "BoltzTraP2, band interpolation and Boltzmann transport (76 atoms, 4 bands, 161 irreducible k-points): 2 s on 4 vCPUs (AMD EPYC).", "Together these used 75 vCPU-minutes."]}}